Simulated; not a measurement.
{"formula": "TlIn2WF8", "space_group": "C2/m", "property": "band gap", "method": {"name": "HSE06, without phonons or spin–orbit coupling", "program": "dft", "known_error": "In our one test on a magnet of a 4d or 5d metal HSE06's gap was about 2 eV wider than the measured one, and in 44 magnetic insulators of 3d metals it missed by 0.7 eV on average."}, "notes": ["Whether the gap is direct is judged in the zone of the magnetic cell, which is twice as large as the crystal's primitive cell and folds its bands.", "Spin–orbit coupling, which is left out, may narrow or close this gap.", "In our tests on 202 insulators with thallium, it took 0.15 eV off the gap in the median, and up to 1.0.", "An atomic sphere holds only a third to three quarters of a 4d or 5d ion's spin.", "The remaining notes are on the crystal's structure and ground state.", "The gap in r²SCAN+U may be too narrow, but a U on Mo or W can also open a gap in a crystal that is really a metal.", "The magnetic orders were compared without spin–orbit coupling, which is strong on W, and can change which is lowest.", "r²SCAN+U can choose the wrong magnetic order, or give one to a crystal that really has none."], "caution": "The crystal's structure or ground state is in some doubt; see the notes after the results.", "structure": {"cell": {"a": 7.982, "b": 7.874, "c": 6.98, "beta": 99.96}, "sites": [["Tl", "2a", 0, 0, 0], ["In", "4i", 0.49, 0, 0.7336], ["W", "2c", 0, 0, 0.5], ["F", "4g", 0, 0.3432, 0], ["F", "4i", 0.2109, 0, 0.7146], ["F", "8j", 0.104, 0.1753, 0.3621]], "relaxed_in": "r²SCAN+U (U = 3 eV on W)", "starting_structure": "a calculated one from the Alexandria database"}, "values": {"band_gap_eV": 0.89, "gap_type": "indirect", "least_direct_gap_eV": 1.01, "band_gap_with_spin_orbit_eV": null, "sizes_of_the_largest_moments_within_atomic_spheres_μB": {"W": 0.91}}, "ground_state": {"method": "r²SCAN+U", "program": "dft", "energy_above_hull_meV_per_atom": 184, "band_gap_eV": 0.51, "band_gap_with_spin_orbit_eV": 0.49, "magnetic_order": "antiferromagnetic"}, "notes_on_the_results": {"notes": ["HSE06 with spin–orbit coupling isn't set up here for magnets. The change that the coupling makes in r²SCAN+U would leave a gap of 0.87 eV, but what it does to this partly filled shell there needn't hold in HSE06.", "The remaining notes are on the crystal's structure and ground state.", "The crystal's relaxation began in space group P-1 with 12 atoms in the primitive cell, and ended within 0.03 Å of the higher symmetry of space group C2/m.", "The lowest calculated mixture of competing phases rests on the fitted energy of W, with which that metal's compounds are usually off by 0.1 eV for each of its atoms, and seldom by over 0.3. Alloys and other metal-rich compounds of W are left out in r²SCAN+U, and one of them might lower the mixture."]}, "run_times": {"this_property": ["HSE06 single point with band energies, 2 runs (24 atoms, 3×3×3 k-mesh, bands at 10 k-points, spin-polarised): 1.7 to 2.0 min each on 32 vCPUs (Intel Xeon).", "PBEsol+U single point, 2 runs (24 atoms, 8 k-points, spin-polarised): 11 to 16 s each on 4 vCPUs (Intel Xeon).", "PBEsol+U search for the lowest filling of the orbitals (24 atoms, 8 k-points, spin-polarised, light settings): 2.9 min on 4 vCPUs (Intel Xeon).", "Together these used 2.2 vCPU-hours."]}}